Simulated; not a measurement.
{"formula": "YAl3N4", "space_group": "Cm", "property": "a dopant's or impurity's charge states, levels and formation energy", "of": {"defect": "interstitial Pt"}, "series": ["Guests between the atoms in YAl3N4 (Cm)", "Pt between the atoms in different crystals"], "results": {"r²SCAN": {"method": {"name": "r²SCAN supercell at one k-point, searched from several starting structures in PBEsol, corrected for its size, and set against HSE06's band edges", "program": "VASP 6.6.1 for the supercells and the alignment of the band edges, and our DFT code for the host's permittivities, gap in HSE06 and competing phases, with our own scripts for the search, the relaxations and the size correction", "known_error": "As it's run here, against 10 measured levels of interstitials (all in Si or Ge), this method was 0.08 eV off on average, or 7% of the gap (18% at worst), where guessing mid-gap is 27% off. Any that it didn't find in the gap (2) count as at its edge. That passed our mark. As it's run here, against 33 measured levels of 4d and 5d metals on a site (21 in Si or Ge), this method was 0.18 eV off on average, or 14% of the gap (35% at worst), and mostly too high, where guessing mid-gap is 26% off. Any that it didn't find in the gap (5) count as at its edge. That passed our mark. The tests of the method as it's run here weren't blind: the calculation, and our rules for which values count, were refined after results on those cases had been seen, though nothing was fitted to them. Formation energies were checked only for 8 interstitial 3d metals in Si, and were 0.43 eV (16%) from measured ones on average, and mostly too low.", "formation_energies": "They are VASP's, and aren't shifted to our DFT code's, since no repeat in that code gave one. Only one of the host's elements is set by our DFT code's formation energy of the host. VASP's PAW files here are lighter, and on 247 binary compounds such files' formation energies differed from our DFT code's by 2% on average, but by up to 0.6 eV an ion in oxides."}, "values": {"stable_charges": null, "transition_levels": null, "formation_energy_with_fermi_level_at_valence_band_top_eV": null, "formation_energy_with_fermi_level_in_mid_gap_eV": null}}, "HSE06": {"method": {"name": "HSE06 supercell at one k-point, with the atoms relaxed from where r²SCAN left them after a search in PBEsol, and also from where the other hybrid did, and corrected for its size", "program": "Our DFT code, after the semilocal runs in VASP 6.6.1, with our own scripts for the search, the relaxations and the size correction", "known_error": "As it's run here, against 9 measured levels of interstitials (all in Si or Ge), this method was 0.13 eV off on average, or 12% of the gap (28% at worst), where guessing mid-gap is 26% off. Any that it didn't find in the gap (2) count as at its edge. That missed our pass mark, since it lacked over a fifth of the levels. It gave no value for 1 more. As it's run here, against 33 measured levels of 4d and 5d metals on a site (21 in Si or Ge), this method was 0.12 eV off on average, or 10% of the gap (32% at worst), and mostly too high, where guessing mid-gap is 26% off. Any that it didn't find in the gap (6) count as at its edge. That passed our mark. The tests of the method as it's run here weren't blind: the calculation, and our rules for which values count, were refined after results on those cases had been seen, though nothing was fitted to them."}, "values": {"stable_charges": null, "transition_levels": null}}, "DD-RSH-CAM": {"method": {"name": "DD-RSH-CAM supercell at one k-point, with the atoms relaxed from where r²SCAN left them after a search in PBEsol, and corrected for its size", "program": "Our DFT code, after the semilocal runs in VASP 6.6.1, with our own scripts for the search, the relaxations and the size correction", "known_error": "As it's run here, against 9 measured levels of interstitials (all in Si or Ge), this method was 0.23 eV off on average, or 20% of the gap (54% at worst), and mostly too high, where guessing mid-gap is 26% off. Any that it didn't find in the gap (2) count as at its edge. That missed our pass mark, since it lacked over a fifth of the levels. It gave no value for 1 more. As it's run here, against 31 measured levels of 4d and 5d metals on a site (21 in Si or Ge), this method was 0.17 eV off on average, or 13% of the gap (32% at worst), and mostly too high, where guessing mid-gap is 25% off. Any that it didn't find in the gap (6) count as at its edge. That passed our mark. It gave no value for 2 more. The tests of the method as it's run here weren't blind: the calculation, and our rules for which values count, were refined after results on those cases had been seen, though nothing was fitted to them."}, "values": {"stable_charges": null, "transition_levels": null}}}, "agreement": "No functional gave this defect settled charges or levels, so there are none to compare. At a charge of −3 their spins differ, with a net moment of 3 μB in r²SCAN and 1 μB in HSE06.", "explaining_quantities": {"about": "These are for the first supercell, and the charges that came out stable, except those whose energy is only an estimate. Each functional relaxes from the last one's structure, and stops once it's predicted to gain under 8 meV more (16 in r²SCAN, after its first step), so distances may be a few hundredths of an Å off its own minimum, or still the last one's. One k-point can split bonds that should be equal, by as much as 6% for a soft centre in a narrow gap, and so a splitting of that size doesn't show a real distortion. A guest's move off its site may be false too. Orbitals are Kohn–Sham ones at the supercell's one k-point, which misses the band edges, and count from that functional's own valence-band top with no correction for the cell's charge, so they aren't transition levels. The nearest atoms needn't all be bonded.", "host_band_edges_on_r²SCAN's_structure_with_the_mean_potentials_aligned": {"r²SCAN": {"valence_band_top_eV": 0.0, "conduction_band_bottom_eV": 2.99}, "HSE06": {"valence_band_top_eV": -0.67, "conduction_band_bottom_eV": 3.04}}, "r²SCAN": {"moments_and_shares": "within VASP's atomic spheres", "by_charge": {"+4": {"is_settled": false, "nearest_atoms_Å": {"N": [2.19, 2.2, 2.21, 2.25, 2.31, 2.32], "Al": [2.64, 2.64], "Y": [2.67]}, "largest_move_of_a_host_atom_Å": 1.0, "the_cell's_moment_μB": 0, "highest_filled_orbital": {"eV": -0.06, "percent_on_the_guest": 2}, "lowest_empty_orbital": {"eV": 1.35, "percent_on_the_guest": 49}}, "+2": {"is_settled": false, "nearest_atoms_Å": {"N": [1.87, 2.24, 2.27], "Al": [2.37]}, "largest_move_of_a_host_atom_Å": 1.04, "the_cell's_moment_μB": 0, "highest_filled_orbital": {"eV": -0.15, "percent_on_the_guest": 9}, "lowest_empty_orbital": {"eV": 0.78, "percent_on_the_guest": 48}}, "+1": {"is_settled": false, "nearest_atoms_Å": {"N": [1.91, 2.17], "Al": [2.4, 2.42]}, "largest_move_of_a_host_atom_Å": 1.18, "the_cell's_moment_μB": 1, "moment_on_the_guest_μB": 0.26, "highest_filled_orbital": {"eV": 0.07, "percent_on_the_guest": 40}, "lowest_empty_orbital": {"eV": 0.85, "percent_on_the_guest": 36}}, "0": {"is_settled": false, "nearest_atoms_Å": {"N": [1.97, 2.19], "Al": [2.35, 2.38]}, "largest_move_of_a_host_atom_Å": 1.2, "the_cell's_moment_μB": 0, "highest_filled_orbital": {"eV": 0.31, "percent_on_the_guest": 36}, "lowest_empty_orbital": {"eV": 3.5, "percent_on_the_guest": 18}}, "-1": {"is_settled": false, "nearest_atoms_Å": {"N": [2.35, 2.41, 2.48], "Al": [2.38, 2.43, 2.46], "Y": [2.91]}, "largest_move_of_a_host_atom_Å": 0.93, "the_cell's_moment_μB": 1, "moment_on_the_guest_μB": 0.21, "highest_filled_orbital": {"eV": 1.38, "percent_on_the_guest": 32}, "lowest_empty_orbital": {"eV": 2.02, "percent_on_the_guest": 34}}, "-3": {"is_settled": false, "nearest_atoms_Å": {"Al": [2.38, 2.45, 2.57], "N": [2.38, 2.38, 2.9], "Y": [2.85]}, "largest_move_of_a_host_atom_Å": 1.12, "the_cell's_moment_μB": 3, "moment_on_the_guest_μB": 0.37, "highest_filled_orbital": {"eV": 2.32, "percent_on_the_guest": 29}, "lowest_empty_orbital": {"eV": 2.04, "percent_on_the_guest": 37}}}}, "HSE06": {"moments_and_shares": "Hirshfeld's and Voronoi's, in our DFT code", "by_charge": {"+4": {"is_settled": false, "nearest_atoms_Å": {"N": [2.17, 2.17, 2.19, 2.21, 2.28, 2.29], "Al": [2.64, 2.64], "Y": [2.65]}, "largest_move_of_a_host_atom_Å": 0.99, "the_cell's_moment_μB": 0, "highest_filled_orbital": {"eV": -0.03, "percent_on_the_guest": 1}, "lowest_empty_orbital": {"eV": 2.45, "percent_on_the_guest": 38}}, "+2": {"is_settled": false, "nearest_atoms_Å": {"N": [1.86, 2.19, 2.22], "Al": [2.41]}, "largest_move_of_a_host_atom_Å": 1.05, "the_cell's_moment_μB": 0, "highest_filled_orbital": {"eV": -0.09, "percent_on_the_guest": 14}, "lowest_empty_orbital": {"eV": 2.1, "percent_on_the_guest": 39}}, "+1": {"is_settled": false, "nearest_atoms_Å": {"N": [1.89, 2.15], "Al": [2.42, 2.43]}, "largest_move_of_a_host_atom_Å": 1.19, "the_cell's_moment_μB": 1, "moment_on_the_guest_μB": 0.29, "highest_filled_orbital": {"eV": 0.1, "percent_on_the_guest": 29}, "lowest_empty_orbital": {"eV": 1.82, "percent_on_the_guest": 28}}, "0": {"is_settled": false, "nearest_atoms_Å": {"N": [1.96, 2.17], "Al": [2.36, 2.39]}, "largest_move_of_a_host_atom_Å": 1.21, "the_cell's_moment_μB": 0, "highest_filled_orbital": {"eV": 0.41, "percent_on_the_guest": 27}, "lowest_empty_orbital": {"eV": 4.3, "percent_on_the_guest": 15}}, "-3": {"is_settled": false, "nearest_atoms_Å": {"Al": [2.33, 2.48, 2.49], "N": [2.46, 2.47, 2.75]}, "largest_move_of_a_host_atom_Å": 1.08, "the_cell's_moment_μB": 1, "moment_on_the_guest_μB": 0.0, "highest_filled_orbital": {"eV": 2.08, "percent_on_the_guest": 0}, "lowest_empty_orbital": {"eV": 3.66, "percent_on_the_guest": 3}}}}}, "structure": {"host": {"relaxed_in": "r²SCAN", "relaxed_by": "our DFT code", "cell": {"a": 11.845, "b": 3.271, "c": 5.736, "beta": 118.34}, "sites": [["Y", "2a", 0, 0, 0], ["Al", "2a", 0.2359, 0, 0.8852], ["Al", "2a", 0.4979, 0, 0.4855], ["Al", "2a", 0.7508, 0, 0.414], ["N", "2a", 0.053, 0, 0.6809], ["N", "2a", 0.3036, 0, 0.2896], ["N", "2a", 0.5731, 0, 0.2669], ["N", "2a", 0.7878, 0, 0.784]], "starting_structure": "an ordered model of a disordered alloy, made by putting other elements into a structure from the Materials Project or the Crystallography Open Database and relaxing it with the learned potential PET-OMat"}, "defect_in_r²SCAN": {"supercell_vectors_Å": [[0.0, -9.812, 0.0], [9.133, 0.0, 5.029], [-8.634, -4.906, 5.067]], "the_16_nearest_atoms_from_the_guest_by_charge_Å": {"+4, not settled": [["N", -1.64, 1.45, -0.11], ["N", -1.64, -1.46, -0.12], ["N", 0.57, 0.0, 2.14], ["N", -0.18, 0.0, -2.24], ["N", 1.78, 1.47, -0.05], ["N", 1.78, -1.48, -0.05], ["Al", 1.16, 1.72, 1.63], ["Al", 1.16, -1.73, 1.63], ["Y", 2.13, 0.0, -1.6], ["Al", -2.71, 0.0, 0.65], ["Al", -1.21, 1.65, -2.06], ["Al", -1.21, -1.66, -2.06], ["Y", -1.13, 0.0, 3.55], ["Y", 1.58, 3.24, -1.32], ["Y", 1.58, -3.25, -1.32], ["N", -3.09, 0.0, 2.51]], "+2, not settled": [["N", -0.8, 1.4, -0.95], ["N", 1.49, -0.69, 1.53], ["N", -0.49, -2.21, -0.2], ["Al", -2.01, -1.14, 0.49], ["Al", 2.15, 1.04, 1.01], ["Al", 1.39, -2.38, 0.64], ["Al", -0.3, 1.08, -2.78], ["Y", -0.19, -0.62, 3.03], ["N", 0.61, -0.58, -3.06], ["N", 2.98, 0.97, -0.56], ["Y", 2.51, -0.64, -1.87], ["Al", -1.66, 2.73, 0.17], ["N", -2.27, -0.74, 2.24], ["Al", -0.23, -2.23, -2.66], ["N", 1.53, 2.66, 1.64], ["N", -3.4, -0.71, -0.56]], "+1, not settled": [["N", -1.12, 0.99, -1.2], ["N", 1.36, -1.0, 1.36], ["Al", -1.92, -1.43, 0.18], ["Al", 2.12, 0.78, 0.87], ["Al", 1.11, -2.69, 0.37], ["N", -0.74, -2.79, -0.59], ["Al", -1.84, 2.35, -0.03], ["Y", -0.3, -1.03, 2.87], ["N", 2.92, 0.65, -0.73], ["Al", -0.51, 0.63, -2.98], ["N", 1.47, 2.39, 1.49], ["Y", 2.3, -0.95, -2.01], ["N", -2.34, -1.13, 1.97], ["N", 0.4, -1.02, -3.22], ["Y", -0.28, 2.19, 2.81], ["N", -2.28, 2.21, 1.83]], "0, not settled": [["N", -1.3, 0.78, -1.26], ["N", 1.36, -1.08, 1.33], ["Al", 2.1, 0.69, 0.78], ["Al", -1.94, -1.38, 0.02], ["Al", -1.87, 2.22, -0.15], ["Al", 1.06, -2.72, 0.29], ["Y", -0.36, -1.09, 2.75], ["N", -0.8, -2.84, -0.69], ["N", 1.45, 2.33, 1.4], ["Al", -0.58, 0.57, -2.99], ["N", 2.94, 0.6, -0.81], ["Y", 2.24, -0.99, -2.07], ["N", -2.4, -1.18, 1.84], ["Y", -0.31, 2.12, 2.69], ["N", 0.35, -1.08, -3.31], ["N", -2.33, 2.15, 1.73]], "-1, not settled": [["N", -0.29, 1.56, 1.74], ["Al", -1.49, -0.05, 1.85], ["N", -0.29, -1.64, 1.74], ["Al", 0.11, 1.54, -1.87], ["Al", 0.11, -1.59, -1.87], ["N", 1.15, -0.03, -2.2], ["Y", 2.83, -0.04, -0.66], ["Al", 1.64, 1.56, 1.97], ["Al", 1.63, -1.64, 1.97], ["N", -3.01, -0.04, 0.8], ["Y", -2.77, 1.53, -0.66], ["Y", -2.77, -1.62, -0.66], ["N", -1.59, 1.59, -2.59], ["N", -1.59, -1.66, -2.59], ["N", 3.02, 1.58, 0.73], ["N", 1.92, -0.04, 2.94]], "-3, not settled": [["Al", 0.05, 1.41, -1.92], ["N", 1.09, -0.22, -2.1], ["N", -0.25, 1.25, 2.01], ["Al", -1.45, -0.42, 1.94], ["Al", 0.12, -1.83, -1.79], ["Y", 2.77, -0.34, -0.54], ["N", -0.3, -2.02, 2.06], ["Al", 1.7, 1.26, 2.12], ["Y", -2.69, 1.24, -0.55], ["N", -3.0, -0.37, 0.91], ["Al", 1.64, -1.96, 2.1], ["Y", -2.68, -1.94, -0.53], ["N", -1.66, 1.36, -2.6], ["N", 3.02, 1.29, 0.82], ["N", -1.59, -1.92, -2.52], ["N", 1.98, -0.35, 3.02]]}}}, "notes": {"on all the methods": ["Charges from +4 to −4 were calculated, in a supercell of 72 atoms whose images lie 9.8 Å apart. There, at one mean-value k-point, away from Γ, VASP relaxed 92 defect structures with PBEsol, and then, with r²SCAN, the best at each charge that the defect held. A relaxation stops, often at its first step in the second functional, once it is predicted to gain under 4 meV more in the first or 8 meV in the second (16 after its first step), and that gain is counted. One that runs out of steps may have up to 50 meV left. The size correction (after Kumagai and Oba) uses a static permittivity of 9.7 to 11.6 by axis.", "Only its likeliest places were calculated, so a lower one may have been missed.", "A guest that takes a host atom's site, and leaves that atom between the others, can count as this defect too, but the search often misses such forms. The values aren't compared with those of the two as separate defects, which may cost less.", "Every value leaves out spin–orbit coupling, which in r²SCAN hardly changes the host's gap. It is strong in the 5d shell of Pt, so any level or spin that involves that shell is less sure.", "The host was relaxed with its symmetry kept. On a coarser k-mesh that both codes took, VASP's gap with the supercell's PAW files differs from our DFT code's in HSE06 by −0.021 eV (−0.6%), and in DD-RSH-CAM by −0.032 eV (−0.8%).", "DD-RSH-CAM's share of exact exchange comes from the electronic permittivity in r²SCAN, and wasn't made self-consistent. Fitted to the screening in the random-phase approximation on r²SCAN's bands, its inverse range is 1.39 Å⁻¹.", "The search can miss a lower structure. In the quickest 59 settled defects of a random sample, twelve further random starting structures at each charge that they held lowered the least energy at some Fermi level by over 0.1 eV in 8, in r²SCAN's first supercell, and by up to 1.3 eV (26% of that gap). This record's search had no such random structures.", "To scale any error here, 0.1 eV is 2.7% of this crystal's gap in HSE06. The tests and other runs of ours that the methods' notes cite mostly used earlier builds of the programs."], "on r²SCAN": ["At a charge of −3, HSE06's search found another spin lower, by up to 1.37 eV. That may not have been run or counted in r²SCAN, so its energy there may be too high, and a level wrong or missing.", "The band edges are HSE06's, by our DFT code, 3.7 eV apart, with the top placed by VASP. Aligned by the mean electrostatic potential, HSE06's valence-band top lies 0.67 eV below r²SCAN's, and its conduction-band bottom 0.05 eV above r²SCAN's, whose gap is 2.99 eV with the supercell's settings. Unless it is said below, a deep level stays put while those edges move, so its depth changes by that edge's shift.", "The defect's levels aren't settled, since at a charge of +4, −1, −2, −3 and −4 a rearrangement reached the far half of the cell. Started from the same rearrangement, the perfect supercell gains nothing that matters in PBEsol, so the rearrangement is the defect's own, and reaches too far for this cell.", "The study goes on without counting those runs of the defect, so none of the numbers below is settled. That leaves no calculated state at a charge of −2, though one there may be stable. It may lie far lower, so any formation energy below may be far too high, and any charge beyond those that were calculated is a guess. As the Fermi level rises through the gap, the defect's charge goes from +4 to +2, then +1, then 0, then −1, then −3. (+4/+2) lies 0.25 eV above the valence-band top and 3.46 eV below the conduction-band bottom. It takes more than one electron at once, but there the charge +3 lies 0.03 eV higher, so near that a negative U isn't shown. (+2/+1) lies 0.36 eV above the valence-band top and 3.35 eV below the conduction-band bottom. (+1/0) lies 1.08 eV above the valence-band top and 2.63 eV below the conduction-band bottom. (0/−1) lies 3.17 eV above the valence-band top and 0.54 eV below the conduction-band bottom. (−1/−3) isn't settled: at a charge of −2, a state that holds its hole may be missing. Whatever that state's energy, the charges −1 and −3 cross 3.57 eV above the valence-band top and 0.14 eV below the conduction-band bottom. The charge of −1 may not be stable at all, since the state at a charge of −2 may lie lower.", "At a charge of +4, it has 6 N at 2.19 to 2.32 Å, 2 Al at 2.64 Å and 1 Y at 2.67 Å, and 2 Al atoms have moved 1.0 Å away from it. At a charge of +2, it has 3 N at 1.87 to 2.27 Å, and one Al atom has moved 1.0 Å away from it. At a charge of +1, with one unpaired electron and 76% of the atoms' spin on one N and one Pt, it has 2 N at 1.91 to 2.17 Å, and one Al atom has moved 1.2 Å away from it. At a charge of 0, it has 2 N at 1.97 to 2.19 Å and 2 Al at 2.35 to 2.38 Å, and one Al atom has moved 1.2 Å away from it. At a charge of −1, with one unpaired electron and 60% of the atoms' spin on one Pt and two N, it has 3 N at 2.35 to 2.48 Å and 3 Al at 2.38 to 2.46 Å, and 2 N atoms have moved 0.9 Å off their sites.", "Formation energy, not settled: 2.40 eV with the Fermi level in mid-gap (0.47 eV at the valence-band top and 1.58 eV at the conduction-band bottom), under the conditions of growth that favour the defect most, with a chemical potential, counted from the element at 0 K, of −0.45 eV for Pt, in equilibrium with N₂ gas at 1000 K and 1 bar, solid YPt₃ from the Materials Project and solid YN from the Materials Project. These energies put the crystal 276 meV per atom above its competing phases of other formulas, so it is taken as level with them, which narrows the chemical potentials' range or fixes them.", "At a charge of +1 the defect can capture an electron from the conduction-band bottom, which frees 2.63 eV. Its luminescence isn't settled, since its levels aren't, so these numbers are only for information. The atoms then move, by 2.3 amu^½ Å in mass-weighted distance, and give 0.63 eV to phonons, so the emission peaks at 2.00 eV. Of that relaxation, 0.21 eV is the correction for the cell's size, mostly for the ions' polarisation beyond it. The motion and its forces are only those within the cell. By the forces that set off that motion, the phonons' mean energy is 69 meV, and so the Huang–Rhys factor is 9.1. That makes the band 0.49 eV wide at half its height in the cold, and 0.53 eV at 300 K. The two states' parabolas cross 1.6 eV up, which is the classical barrier to capture without light. Any error in HSE06's gap passes into these energies.", "At a charge of +4, −1, −2, −3 and −4 at least one starting structure didn't settle, or moved atoms too far out for this cell, and is left out. Where Pt has a partly filled d or f shell, its levels are less sure, since r²SCAN misplaces such a shell. That near the valence-band top, and at so high a charge, (+4/+2) may not lie in the gap at all, given the error of the correction for the cell's size.", "These further numbers aren't settled. States at a charge of +4, −1, −2, −3 and −4 aren't counted, since a rearrangement reached the far half of the cell. If they are counted, then by r²SCAN's own states, at +4, +3, +2, +1, 0, −1, −2, −3 and −4, (+4/+1) lies 0.74 eV above the valence-band top, (0/−2) lies 1.06 eV below the conduction-band bottom, (−2/−3) lies 0.05 eV below the conduction-band bottom, the uncounted state at a charge of −1 misses being stable by 0.22 eV and the uncounted state at a charge of −4 misses being stable by 0.29 eV.", "The chemical potentials rest on energies at 0 K in r²SCAN, by our DFT code, of the elements, the host and any competing phases, each relaxed within its symmetry and searched for lower magnetic states in small cells. Those phases were picked from lists of known and predicted crystals by earlier calculations and learned potentials' estimates, so one may have been missed. Unmeasured cells that seem to be only the host with a little of the guest weren't counted.", "Only the nearest neighbours are listed, so longer bonds may be left out."], "on HSE06": ["The defect's levels aren't settled, since at a charge of +4, −1, −2, −3 and −4 a rearrangement reached the far half of the cell. Started from the same rearrangement, the perfect supercell gains nothing that matters in PBEsol, so the rearrangement is the defect's own, and reaches too far for this cell. The study goes on without counting those runs of the defect, so none of the numbers below is settled. That leaves no calculated state at a charge of −2, though one there may be stable. It may lie far lower, so any formation energy below may be far too high, and any charge beyond those that were calculated is a guess.", "Our DFT code then relaxed the perfect cell and 15 of the defect's structures in HSE06, on the same lattice. The perfect cell's atoms moved by up to 0.01 Å, which gained 0.02 eV, and the defect's structures were given the same moves beforehand. The valence-band top and the gap of 3.73 eV are HSE06's by our DFT code for the crystal's own cell, whose atoms were relaxed likewise, but on a k-mesh and with its symmetry kept. That widened the gap by 0.02 eV.", "At each structure's end our DFT code searched for a lower electronic state, with the net spin free. The atoms were held in that search, so it can miss a state that is lower only once they have moved. At a charge of −3 the state that counts is that search's, with one unpaired electron, and lies 1.37 eV below the state with three unpaired electrons from which the search began, which is part of its gain on relaxing.", "At a charge of +2 the defect was also relaxed from the structure and spin that it has in DD-RSH-CAM, which gave the state that counts, whose gain on relaxing is from there.", "As the Fermi level rises through the gap, the defect's charge goes from +4 to +2, then +1, then 0, then −3. (+4/+2) lies 0.11 eV above the valence-band top and 3.62 eV below the conduction-band bottom. It takes more than one electron at once (negative U), and there the charge +3 lies 0.10 eV higher. (+2/+1) lies 0.48 eV above the valence-band top and 3.25 eV below the conduction-band bottom. (+1/0) lies 0.94 eV above the valence-band top and 2.79 eV below the conduction-band bottom. (0/−3) isn't settled: at a charge of −2, a state that holds its hole may be missing. Whatever that state's energy, the charges −1 and −3 cross 2.84 eV above the valence-band top and 0.89 eV below the conduction-band bottom. The charge of 0 may not be stable at all, since the state at a charge of −2 may lie lower.", "Counting from the valence-band top, the study from r²SCAN's energies, in HSE06's gap of 3.71 eV on r²SCAN's structure, has (+4/+2) at 0.25 eV; (+2/+1) at 0.36 eV; (+1/0) at 1.08 eV; (0/−1) at 3.17 eV; (−1/−3) unsettled at 3.57 eV.", "At a charge of +4, it has 6 N at 2.17 to 2.29 Å, 2 Al at 2.64 Å and 1 Y at 2.65 Å, and 2 Al atoms have moved 1.0 Å away from it. At a charge of +2, it has 3 N at 1.86 to 2.22 Å, and 2 Al atoms have moved 0.8 to 1.1 Å away from it. At a charge of +1, with one unpaired electron and 75% of the atoms' spin on one N and one Pt, it has 2 N at 1.89 to 2.15 Å, and one Al atom has moved 1.2 Å away from it. At a charge of 0, it has 2 N at 1.96 to 2.17 Å and 1 Al at 2.36 Å, and one Al atom has moved 1.2 Å away from it. At a charge of −3, with one unpaired electron and 31% of the atoms' spin on one Al, it has 5 Al at 2.33 to 3.07 Å, 3 N at 2.46 to 2.75 Å and 3 Y at 2.95 to 3.12 Å, and 3 N atoms have moved 1.1 Å off their sites.", "The defect's own relaxation in HSE06 gained 0.05 eV at +4, 0.04 eV at +3, 0.02 eV at +2, 0.02 eV at +1, 0.02 eV at 0, 0.03 eV at −1, 1.39 eV at −3 and 0.01 eV at −4.", "At a charge of +1 the defect can capture an electron from the conduction-band bottom, which frees 2.79 eV. Its luminescence isn't settled, since its levels aren't, so these numbers are only for information. The atoms then move, by 2.3 amu^½ Å in mass-weighted distance, and give 0.71 eV to phonons, so the emission peaks at 2.08 eV. Of that relaxation, 0.21 eV is the correction for the cell's size, mostly for the ions' polarisation beyond it. The motion and its forces are only those within the cell. By the forces that set off that motion, the phonons' mean energy is 70 meV, and so the Huang–Rhys factor is 10. That makes the band 0.52 eV wide at half its height in the cold, and 0.56 eV at 300 K. The two states' parabolas cross 1.5 eV up, which is the classical barrier to capture without light. Any error in HSE06's gap passes into these energies.", "At a charge of +4, −1, −2, −3 and −4 at least one starting structure didn't settle, or moved atoms too far out for this cell, and is left out. Where Pt has a partly filled d or f shell, its levels are less sure, since its starting structures and spins come from semilocal functionals, and a hybrid too can misplace such a shell. That near the valence-band top, and at so high a charge, (+4/+2) may not lie in the gap at all, given the error of the correction for the cell's size.", "These further numbers aren't settled. States at a charge of +4, −1, −2, −3 and −4 aren't counted, since a rearrangement reached the far half of the cell before the hybrid's own relaxation. If they are counted, then by HSE06's own states, at +4, +3, +2, +1, 0, −1, −2, −3 and −4, (+4/+1) lies 0.65 eV above the valence-band top, (0/−2) lies 1.07 eV below the conduction-band bottom, (−2/−3) lies 0.06 eV below the conduction-band bottom, the uncounted state at a charge of −1 misses being stable by 0.17 eV and the uncounted state at a charge of −4 misses being stable by 0.15 eV.", "Only the nearest neighbours are listed, so longer bonds may be left out."], "on DD-RSH-CAM": ["The defect's levels aren't settled, since at a charge of +4, −1, −2, −3 and −4 a rearrangement reached the far half of the cell. Started from the same rearrangement, the perfect supercell gains nothing that matters in PBEsol, so the rearrangement is the defect's own, and reaches too far for this cell. The study goes on without counting those runs of the defect, so none of the numbers below is settled. That leaves no calculated state at a charge of −2, though one there may be stable. It may lie far lower, so any formation energy below may be far too high, and any charge beyond those that were calculated is a guess.", "Our DFT code then relaxed the perfect cell and 14 of the defect's structures in DD-RSH-CAM, on the same lattice. The perfect cell's atoms moved by up to 0.01 Å, which gained 0.03 eV, and the defect's structures were given the same moves beforehand. The valence-band top and the gap of 4.26 eV are DD-RSH-CAM's by our DFT code for the crystal's own cell, whose atoms were relaxed likewise, but on a k-mesh and with its symmetry kept. That widened the gap by 0.04 eV. DD-RSH-CAM's share of exact exchange falls from 100% at short range to 20% at long range, which is the inverse of the crystal's electronic permittivity, and is half way between at 0.3 Å.", "At each structure's end our DFT code searched for a lower electronic state, with the net spin free. The atoms were held in that search, so it can miss a state that is lower only once they have moved. At a charge of −3 the state that counts is that search's, with one unpaired electron, and lies 1.32 eV below the state with three unpaired electrons from which the search began, which is part of its gain on relaxing.", "Its levels in DD-RSH-CAM aren't settled, since not every run finished soundly.", "Counting from the valence-band top, the study from r²SCAN's energies, in HSE06's gap of 3.7 eV, has (+4/+2) at 0.25 eV; (+2/+1) at 0.36 eV; (+1/0) at 1.08 eV; (0/−1) at 3.17 eV; (−1/−3) unsettled at 3.57 eV. That puts (+4/+2) 3.46 eV, (+2/+1) 3.35 eV, (+1/0) 2.63 eV and (0/−1) 0.54 eV below HSE06's conduction-band bottom.", "These further numbers aren't settled. States at a charge of +4, −1, −2, −3 and −4 aren't counted, since a rearrangement reached the far half of the cell before the hybrid's own relaxation. A state at a charge of −1 isn't counted, since in the hybrid even the atoms far from the defect moved a long way. If they are counted, then by DD-RSH-CAM's own states, at +4, +3, +2, +1, 0, −1, −2, −3 and −4, (+4/+1) lies 1.03 eV above the valence-band top, (+1/0) lies 1.44 eV above the valence-band top, (0/−2) lies 1.21 eV below the conduction-band bottom, (−2/−3) lies 0.14 eV below the conduction-band bottom, the uncounted state at a charge of −1 misses being stable by 0.03 eV, the uncounted state at a charge of −4 misses being stable by 0.08 eV and the uncounted state at a charge of −1 misses being stable by 0.10 eV."]}, "run_times": ["HSE06 single point, with a search for lower states, in our DFT code, 2 runs (72 to 73 atoms): 74 to 175 s each on 8 vCPUs (AMD EPYC).", "HSE06 relaxation, with a search for lower states, in our DFT code, 16 runs (72 to 73 atoms): 117 to 2,823 s each on 8 vCPUs (AMD EPYC, Intel Xeon).", "HSE06 band edges of the host in our DFT code (8 atoms): 15 s on 16 vCPUs (AMD EPYC).", "HSE06 relaxation of the host's own cell in our DFT code (8 atoms): 34 s on 8 vCPUs (AMD EPYC).", "HSE06 band edges of the host in our DFT code (8 atoms): 35 s on 8 vCPUs (Intel Xeon).", "DD-RSH-CAM single point, with a search for lower states, in our DFT code (72 atoms): 261 s on 8 vCPUs (AMD EPYC).", "DD-RSH-CAM relaxation, with a search for lower states, in our DFT code, 16 runs (72 to 73 atoms): 179 to 4,128 s each on 8 vCPUs (AMD EPYC, Intel Xeon).", "DD-RSH-CAM band edges of the host in our DFT code (8 atoms): 25 s on 16 vCPUs (AMD EPYC).", "DD-RSH-CAM relaxation of the host's own cell in our DFT code (8 atoms): 42 s on 8 vCPUs (AMD EPYC).", "DD-RSH-CAM band edges of the host in our DFT code (8 atoms): 39 s on 8 vCPUs (AMD EPYC)."]}